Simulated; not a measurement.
{"formula": "Sr2Pd2Ge3", "space_group": "Cmcm", "property": "electric field gradients and quadrupole couplings", "method": {"name": "r²SCAN", "program": "our DFT code", "known_error": "In our tests on 74 crystals, 83 quadrupole couplings of various elements lay typically 10% from the measured ones, and within 25% four times in five, though small ones can be far off."}, "notes": ["The gradients are for atoms at rest. Vzz is the tensor's principal value of largest size. A coupling is the size of eQVzz/h, for the isotope's tabulated quadrupole moment Q (Stone, IAEA, INDC(NDS)-0833, 2021). A site's number counts its element's sites in the structure's order.", "The gradient at Pd is what is left of large parts that cancel. In our repeats of gradients over 0.3 × 10²¹ V/m² that passed our other checks, our DFT code's and VASP's sizes differed by over a quarter at 3 of 36 sites of Pd and 12 of 55 of Pt."], "caution": "Some of these results are doubtful; see the notes after them.", "values": {"sites": {"Sr1": {"Vzz_1e21_V_per_m2": 0.69, "asymmetry": 0.06, "isotope": "87Sr", "quadrupole_coupling_size_MHz": 5.06, "highest_NQR_line_MHz": 0.843}, "Sr2": {"Vzz_1e21_V_per_m2": 2.2, "asymmetry": 0.87, "isotope": "87Sr", "quadrupole_coupling_size_MHz": 16.2, "highest_NQR_line_MHz": 2.53}, "Pd": {"Vzz_1e21_V_per_m2": -2.86, "asymmetry": 0.89, "isotope": "105Pd", "quadrupole_coupling_size_MHz": 45.6, "highest_NQR_line_MHz": 12.3}, "Ge1": {"Vzz_1e21_V_per_m2": 3.89, "asymmetry": 0.64, "Vzz_axis": "along b", "isotope": "73Ge", "quadrupole_coupling_size_MHz": 18.4, "highest_NQR_line_MHz": 2.97}, "Ge2": {"Vzz_1e21_V_per_m2": 3.69, "asymmetry": 0.91, "Vzz_axis": "towards a neighbouring Ge", "isotope": "73Ge", "quadrupole_coupling_size_MHz": 17.5, "highest_NQR_line_MHz": 2.7}}}, "structure": {"cell": {"a": 4.472, "b": 18.712, "c": 7.203}, "sites": [["Sr", "4c", 0, 0.061, 0.25], ["Sr", "4c", 0, 0.8429, 0.25], ["Pd", "8f", 0, 0.3051, 0.551], ["Ge", "4c", 0, 0.2276, 0.25], ["Ge", "8f", 0, 0.4403, 0.075]], "relaxed_in": "r²SCAN", "starting_structure": "a calculated one from the Alexandria database"}, "ground_state": {"method": "r²SCAN", "program": "our DFT code", "energy_above_hull_meV_per_atom": 95, "magnetic_order": "none"}, "notes_on_the_results": {"notes": ["By Löwdin's projections, Ge1's p orbital along the axis of Vzz holds 0.90 electrons, and the two across it 0.99 each on average; Ge2's p orbital along the axis of Vzz holds 0.86 electrons, and the two across it 1.00 each on average. These counts move charge from anions to cations, so they compare only between sites with like neighbours, and to about 0.03 electron. In our tests an imbalance of under 0.2 electron followed the gradient poorly.", "At Sr1, Sr2 and Pd, a coarser mesh of k-points may change the gradient by up to a quarter, or by 0.04 × 10²¹ V/m² where it is small.", "Where the asymmetry is near 1, Vzz's sign and axis say little."]}, "run_times": {"this_property": ["Our DFT code, r²SCAN single point with electric field gradients, 2 runs (14 atoms): 20 s (756 k-points) and 21 s (360 k-points) on 16 vCPUs.", "Our DFT code, r²SCAN single point (14 atoms, 360 k-points): 40 s on 16 vCPUs (Intel Xeon).", "Together these used 22 vCPU-minutes."]}}